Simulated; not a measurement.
{"fragment": "ZrCp", "formula": "ZrC5H5", "abbreviations": {"Cp": "cyclopentadienyl, C5H5"}, "face": "D0₂₃-ZrAl₃(110)", "about": "Part of a network of reactions for the thermal atomic layer deposition of ZrAl3 on itself. The slab was cut from the crystal at rev-vdW-DF2's lattice (a = 4.007, c = 17.296 Å), and is 8.6 Å thick, with its lowest 57% of atoms held and Al outermost. In rev-vdW-DF2 it had the lowest surface energy of 26 endings of 5 low-index faces that aren't polar, each in its smallest cell, at chemical potentials midway between those of the film's equilibria with its two neighbouring solids. In rev-vdW-DF2's tests of this slab with Cl, CO and an adatom, a finer k-mesh than the energies' moved an energy of adsorption by up to 0.03 eV (1.9%), a wider cell (where the site was the same) by 0.01 eV (0.7%), and more held layers by 0.05 eV (3.6%), where the percentages are of those energies' mean size. The film is taken to be this form of the crystal, though it may grow in another, or be amorphous.", "method": "Plane-wave PAW DFT. rev-vdW-DF2 made the structures and vibrations, from starts that learned potentials proposed, and r²SCAN+rVV10, optB88-vdW and RPBE are single points on those structures. optB88-vdW is close kin to rev-vdW-DF2, so their agreement shows little, and RPBE has no dispersion, so it binds large fragments too weakly. A star marks what is adsorbed. Each fragment is alone in its cell on a clean face, where a film that grows is crowded and rough. Energies are electronic, with no zero-point energy unless they say so. The slab is Al66Zr18, with its lowest 48 atoms held, in a cell of 1.47 nm² by 25 Å, with a dipole correction. Its k-mesh is 2×2 shifted for structures and 3×3 shifted for energies, which are extrapolated from a Gaussian smearing of 0.2 eV. Each energy had a search for lower electronic states. rev-vdW-DF2's also tested for a magnet, and the other methods have spin only where it found one. Free molecules and solids were relaxed in rev-vdW-DF2 too, in cells and meshes of their own, and each method has one cutoff for them and the slab. Atoms count as bonded within 1.22 times the sum of their covalent radii plus 0.1 Å, and hollows of different stacking aren't told apart. Wavenumbers are with the slab held still, so by the reduced mass the stretch of a bond to one of its atoms is too low, by up to about half where that atom is much the lighter.", "search": "The learned potential PET-MAD relaxed 112 starts, which were made by docking it at random sites. It then tried 96 changes to the lowest. Another learned potential relaxed 144 more starts. DFT relaxed 2 of the proposed structures.", "known_errors": ["Against 9 binding energies of H, O and small molecules on Ru, Rh and Ir, derived from measurements, the mean absolute error was 0.33 eV (29% of the mean size) in rev-vdW-DF2, 0.49 (43%) in r²SCAN+rVV10, 0.33 (29%) in optB88-vdW and 0.29 (25%) in RPBE. In rev-vdW-DF2, all of them were too strong. RPBE's error is mostly that of NH₃ and two alkanes, which it binds too weakly or not at all. In rev-vdW-DF2, 7 differences between them of over 0.2 eV (0.61 on average) were 25% off, and 100% had the right sign. So rev-vdW-DF2 missed our pass mark (0.2 eV and 25%, with differences under 50% off and 85% right in sign). Trends between faces are barely tested. No measured case had a halogen, a precursor or a large ligand, or was on Mo or a compound.", "In all 26 whole reactions that were checked against tabulated enthalpies (of metal halides, carbonyls and RuO₄), all four methods put the way from the gaseous precursor to the film too far uphill, by a mean 1.6 to 1.9 eV a molecule (47% to 57% of the mean size). Their spread doesn't show this error, and how it's shared among the steps is unknown.", "A random 75 early fragments were searched again, about three times as hard and from another seed. In rev-vdW-DF2 that found a state over 0.1 eV lower (3% of a mean formation energy) in 6 of them, by at most 0.8 eV. The larger ones among them had had about 50 to 65 starts on PET-MAD, where later ones have 112."], "first_starts_that_became_something_else_on_PET-MAD": {"ZrH(cyclo[CCHCHCHCH])*": 11}, "formation_energy_eV": {"reaction": "Zr(solid) + 5 CH4(g) → Zr(Cp)* + 7.5 H2(g)", "rev-vdW-DF2": 3.45, "r²SCAN+rVV10": 3.96, "optB88-vdW": 3.42, "RPBE": 4.44, "range": "1.02 eV, 27% of their mean size (0.54 eV without RPBE)", "signs": "agree"}, "in_rev-vdW-DF2": {"bonded": "Zr to 5 Al", "bonds_to_the_slab_Å": {"Zr1–Al(s)": [2.77, 2.87, 2.87, 2.91, 2.92]}, "own_bonds_Å": {"Zr1–C2": 2.48, "Zr1–C4": 2.48, "C2–C4": 1.43, "Zr1–C6": 2.51, "C4–C6": 1.43, "Zr1–C8": 2.52, "C6–C8": 1.42, "Zr1–C10": 2.51, "C2–C10": 1.43, "C8–C10": 1.42}, "bader_charge_e": 0.65, "bader_charges_e": {"Zr1": 1.19, "C2": -0.17, "C4": -0.17, "C6": -0.15, "C8": -0.15, "C10": -0.15}, "work_function_eV": {"clean": 4.21, "with_it": 4.12}, "largest_move_of_a_slab_atom_Å": 0.41, "wavenumbers_cm-1": "32 36 45 104 121 149 294 303 323 598 599 756 764 773 821 826 850 868 996 997 1045 1050 1109 1244 1342 1354 1416 1417 3127 3132 3144 3147 3156", "structure_Å": "Zr1 0.00 0.00 1.25; C2 0.22 1.08 3.47; H3 0.36 2.15 3.54; C4 1.25 0.10 3.39; H5 2.32 0.29 3.37; C6 0.63 -1.19 3.37; H7 1.15 -2.14 3.32; C8 -0.77 -1.00 3.44; H9 -1.52 -1.79 3.42; C10 -1.03 0.39 3.50; H11 -2.01 0.86 3.59; Al(s) -0.04 0.05 -1.52; Al(s) -2.57 0.54 0.11; Al(s) -0.57 2.57 0.12; Al(s) 0.50 -2.48 -0.19; Al(s) 2.50 -0.45 -0.19"}, "run_times": ["a search for a fragment's poses with the learned potential PET-MAD (95 atoms): 631 s on 16 vCPUs (AMD EPYC).", "relaxations with a learned potential, and not DFT (95 atoms): 29 s on one shared H100.", "rev-vdW-DF2 relaxation of a slab, 3 runs (84 to 95 atoms): 34 to 475 s each on 16 vCPUs (AMD EPYC, Intel Xeon).", "rev-vdW-DF2 single point on a slab, with a search for lower electronic states, 3 runs (84 to 95 atoms): 63 to 358 s each on 16 vCPUs (AMD EPYC, Intel Xeon).", "r²SCAN+rVV10 single point on a slab, with a search for lower electronic states, 2 runs (84 to 95 atoms): 99 to 153 s each on 16 vCPUs (AMD EPYC, Intel Xeon).", "optB88-vdW single point on a slab, with a search for lower electronic states, 2 runs (84 to 95 atoms): 54 to 56 s each on 16 vCPUs (AMD EPYC).", "RPBE single point on a slab, with a search for lower electronic states, 2 runs (84 to 95 atoms): 31 to 36 s each on 16 vCPUs (AMD EPYC).", "rev-vdW-DF2 force constants of an adsorbate by finite differences in the DFT code, 2 runs (95 atoms): 508 to 828 s each on 16 vCPUs (AMD EPYC, Intel Xeon)."]}